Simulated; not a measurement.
{"formula": "Rb3NpO4(OH)2·H2O", "space_group": "P2_1/c", "property": "elastic stiffness", "method": {"name": "r²SCAN, from the stresses under strains of about 1% with the atoms relaxed, at 0 K", "program": "dft", "known_error": "In our tests of r²SCAN on semiconductors and insulators without moments, the bulk modulus was typically 6% from the measured one (167 crystals), and the shear modulus 4%, mostly too high (57)."}, "notes": ["The constants are the independent ones, in Voigt's notation, with x along a and y in the plane of a and b.", "The first three moduli are a polycrystal's, as Hill's means of Reuss's and Voigt's bounds, and they give the sound speeds and the Debye temperature. The hydrostatic bulk modulus is a single crystal's, in the limit of zero pressure. The minimum conductivity is Cahill's estimate of what vibrations alone would carry in the same solid fully disordered, at high temperature, and isn't the crystal's.", "An elastically stable crystal can still have unstable vibrations.", "The values leave out spin–orbit coupling.", "The remaining notes are on the crystal's structure and ground state.", "Where empty 5f levels set the gap, that in r²SCAN can be far narrower than a hybrid functional's, and we haven't tested it against measurement.", "With spin–orbit coupling a gap in r²SCAN is usually too narrow, so it needn't be nearer the real one than the gap without."], "caution": "The crystal's structure or ground state is in some doubt; see the notes after the results.", "values": {"bulk_modulus_GPa": 28.6, "shear_modulus_GPa": 10.7, "young_modulus_GPa": 28.6, "poisson_ratio": 0.33, "elastically_stable": true, "elastic_constants_GPa": {"C11": 37.7, "C12": 16.2, "C13": 21.9, "C22": 46.5, "C23": 25.7, "C33": 50.8, "C44": 9.9, "C55": 9.3, "C66": 11.6, "C15": -0.7, "C25": 1.1, "C35": 1.9, "C46": -0.2}, "density_g_per_cm3": 4.61, "hydrostatic_bulk_modulus_GPa": 27.9, "bulk_modulus_bounds_GPa": [27.9, 29.2], "shear_modulus_bounds_GPa": [10.6, 10.9], "universal_anisotropy_index": 0.21, "bulk_over_shear_modulus": 2.66, "young_moduli_along_x_y_z_GPa": [27.2, 32.6, 31.0], "linear_compressibilities_along_x_y_z_per_TPa": [17.9, 12.0, 5.94], "longitudinal_sound_speed_km_per_s": 3.05, "transverse_sound_speed_km_per_s": 1.53, "mean_sound_speed_km_per_s": 1.71, "debye_temperature_K": 208, "minimum_lattice_thermal_conductivity_W_per_m_K": 0.57}, "structure": {"cell": {"a": 6.446, "b": 11.266, "c": 13.562, "beta": 116.89}, "sites": [["Rb", "4e", 0.0098, 0.2196, 0.2432], ["Rb", "4e", 0.2602, 0.6222, 0.0534], ["Rb", "4e", 0.4607, 0.54, 0.6324], ["Np", "4e", 0.3719, 0.2058, 0.592], ["O", "4e", 0.0482, 0.1652, 0.0098], ["O", "4e", 0.0591, 0.0197, 0.8615], ["O", "4e", 0.1991, 0.1096, 0.6418], ["O", "4e", 0.2593, 0.1162, 0.4588], ["O", "4e", 0.3131, 0.5739, 0.8244], ["O", "4e", 0.4578, 0.6967, 0.4581], ["O", "4e", 0.4904, 0.2089, 0.227], ["H", "4e", 0.0132, 0.1111, 0.0559], ["H", "4e", 0.0816, 0.5409, 0.7084], ["H", "4e", 0.0594, 0.0776, 0.9181], ["H", "4e", 0.2967, 0.513, 0.871]], "relaxed_in": "r²SCAN", "starting_structure": "a calculated one from the Materials Project"}, "ground_state": {"method": "r²SCAN", "program": "dft", "energy_above_hull_meV_per_atom": 0, "magnetic_order": "none"}, "notes_on_the_results": {"notes": ["The remaining notes are on the crystal's structure and ground state.", "The ground state's band edges weren't searched for again with spin–orbit coupling, so its gap with that may be too wide."]}, "run_times": {"this_property": ["r²SCAN relaxation in a fixed cell for the elastic constants, 9 runs (60 atoms, 24 k-points): from 86 s (3 steps) to 5.0 min (8 steps) on 16 vCPUs (AMD EPYC), summing to 36 min."]}}